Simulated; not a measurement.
{"formula": "C30H8F10N4", "space_group": "P-1", "property": "Bader charges", "method": {"name": "r²SCAN+rVV10, with Bader's analysis of the density", "program": "our DFT code", "known_error": "In our tests on over 100 crystals, our DFT code's and VASP's mean charges of an element differed by 0.01 e in the median, and by about 0.3 e at most, in perchlorates, where our DFT code's match a calculation with all the electrons."}, "notes": ["Sites are numbered by element in the order of the structure's list, and are given only where an element's atoms differ by 0.05 e or more.", "A Bader charge is not an oxidation state: in a salt it's usually smaller, and in an alloy it also counts how the atoms share the space.", "Our own script averages the atoms' charges, and gives any maximum of the density on a bond between two like atoms of a non-metal or metalloid to those atoms."], "caution": "The crystal's structure or ground state is in some doubt; see the notes after the results.", "structure": {"cell": {"a": 5.834, "b": 7.285, "c": 13.109, "alpha": 86.86, "beta": 85.4, "gamma": 73.1}, "sites": [["C", "2i", 0.006, 0.0588, 0.1442], ["C", "2i", 0.0681, 0.9845, 0.043], ["C", "2i", 0.2119, 0.9841, 0.2011], ["C", "2i", 0.2116, 0.6029, 0.6679], ["C", "2i", 0.2081, 0.8141, 0.8154], ["C", "2i", 0.2189, 0.4403, 0.0941], ["C", "2i", 0.2196, 0.7763, 0.7044], ["C", "2i", 0.225, 0.5714, 0.5639], ["C", "2i", 0.2477, 0.7151, 0.4936], ["C", "2i", 0.245, 0.9171, 0.6318], ["C", "2i", 0.2595, 0.8886, 0.5276], ["C", "2i", 0.3685, 0.4028, 0.1727], ["C", "2i", 0.3886, 0.8713, 0.1398], ["C", "2i", 0.4109, 0.7268, 0.8664], ["C", "2i", 0.4562, 0.7545, 0.9705], ["H", "2i", 0.036, 0.5319, 0.0928], ["H", "2i", 0.2277, 0.0148, 0.2792], ["H", "2i", 0.3305, 0.4592, 0.2486], ["H", "2i", 0.4304, 0.2111, 0.847], ["N", "2i", 0.3053, 0.8685, 0.0442], ["N", "2i", 0.3251, 0.3426, 0.0068], ["F", "2i", 0.1914, 0.4603, 0.7327], ["F", "2i", 0.2194, 0.403, 0.531], ["F", "2i", 0.2615, 0.686, 0.3937], ["F", "2i", 0.2587, 0.0849, 0.6625], ["F", "2i", 0.2845, 0.0262, 0.4597]], "relaxed_in": "r²SCAN+rVV10", "starting_structure": "a measured one from the Crystallography Open Database"}, "values": {"mean_charges_e": {"C": 0.37, "H": 0.11, "N": -1.29, "F": -0.67}, "charges_of_unlike_sites_e": {"C1": 0.03, "C2": 0.44, "C3": 0.01, "C4": 0.62, "C5": 0.03, "C6": 0.39, "C7": 0.09, "C8": 0.64, "C9": 0.64, "C10": 0.61, "C11": 0.63, "C12": -0.05, "C13": 0.35, "C14": 0.03, "C15": 1.05, "H1": 0.11, "H2": 0.09, "H3": 0.06, "H4": 0.16, "N1": -1.35, "N2": -1.24}, "mean_basin_volumes_Å3": {"C": 9.0, "H": 6.2, "N": 13.2, "F": 14.8}}, "ground_state": {"method": "r²SCAN+rVV10", "program": "our DFT code", "energy_above_hull_meV_per_atom": 362, "magnetic_order": "none"}, "notes_on_the_results": {"notes": ["The remaining notes are on the crystal's structure and ground state.", "In our tests on crystals of molecules, so narrow a gap in r²SCAN+rVV10 was typically 25 to 40% narrower than HSE06's, which may itself be too narrow."]}, "run_times": {"this_property": ["Our DFT code, r²SCAN+rVV10 single point with Bader charges (52 atoms, 80 k-points): 35 s on 16 vCPUs (AMD EPYC)."]}}